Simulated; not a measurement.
{"material": "amorphous Al₅₁Hf₄₉ oxide", "nominal_atomic_percent": {"Al": 18.58, "Hf": 17.85, "O": 63.57}, "how_its_cells_were_made": "The learned potential PET-MAD-S 1.6 cooled 6 melts of about 97 atoms (starting temperature 3900 to 4400 K) at 86 to 97 K/ps, with its pressure corrected to DFT's, to 45% of their starting temperature, and then to 300 K in a few ps. VASP, in r²SCAN+rVV10 without spin, then relaxed each glass's atoms and volume at 0 K. Springs kept the hot anions from pairing. So fast a quench leaves more disorder than a real glass has, and the composition may really crystallise or unmix.", "cell": "Number 4 of 6. One cell's values scatter about the glass's.", "atoms_in_the_cell": {"Al": 18, "Hf": 18, "O": 63}, "structure": {"method": "A learned potential's quench, last relaxed in r²SCAN+rVV10 by our DFT code.", "cubic_cell_side_angstrom": 10.539, "positions_angstrom": {"Al": [[7.65, 9.52, 5.32], [10.24, 0.86, 6.3], [1.67, 2.79, 4.89], [6.01, 4.71, 10.32], [3.32, 5.85, 1.16], [0.18, 8.42, 5.35], [6.23, 4.03, 5.0], [6.07, 5.95, 2.33], [3.29, 3.99, 9.27], [0.75, 0.53, 3.64], [2.14, 5.11, 6.8], [5.16, 5.75, 7.42], [8.26, 7.33, 1.82], [7.82, 6.47, 8.57], [4.42, 2.21, 4.8], [10.13, 10.06, 1.47], [3.1, 7.88, 6.2], [3.3, 5.19, 3.86]], "Hf": [[3.7, 9.62, 0.33], [8.93, 4.3, 0.76], [5.44, 9.2, 7.87], [9.82, 4.23, 6.79], [0.53, 5.95, 9.82], [1.05, 9.19, 8.33], [8.81, 2.31, 3.8], [3.24, 2.31, 1.86], [6.15, 1.78, 9.76], [3.07, 0.97, 7.62], [5.38, 8.36, 3.79], [8.39, 9.7, 9.61], [0.68, 1.82, 9.63], [2.42, 8.22, 2.88], [8.0, 6.36, 5.13], [7.38, 1.7, 6.88], [0.25, 5.63, 3.26], [6.1, 0.55, 2.27]], "O": [[6.77, 9.94, 3.75], [10.26, 3.51, 9.96], [3.52, 4.21, 2.1], [2.05, 1.71, 3.41], [1.69, 4.29, 3.98], [2.32, 10.35, 9.53], [3.65, 4.84, 7.76], [7.18, 3.4, 0.21], [0.81, 7.59, 3.96], [5.11, 9.0, 9.81], [3.05, 1.83, 5.8], [4.73, 3.46, 10.04], [9.74, 0.69, 2.75], [1.32, 8.02, 6.68], [4.4, 3.96, 4.61], [4.58, 1.54, 3.23], [0.8, 7.85, 9.71], [2.21, 6.21, 2.59], [7.17, 2.09, 2.84], [10.09, 0.26, 10.4], [2.42, 2.57, 8.75], [8.62, 0.56, 5.47], [7.36, 8.19, 8.65], [8.55, 5.87, 7.08], [8.13, 3.39, 5.47], [8.98, 6.74, 3.28], [10.44, 5.74, 1.23], [3.47, 8.59, 4.61], [1.2, 9.77, 2.28], [4.58, 6.48, 3.33], [9.68, 9.54, 8.06], [6.48, 10.22, 6.5], [4.58, 7.42, 7.22], [6.87, 5.09, 3.7], [3.36, 9.51, 7.19], [6.22, 5.36, 6.13], [4.56, 1.05, 0.71], [7.57, 5.79, 1.14], [0.99, 0.7, 7.6], [3.04, 7.78, 0.93], [4.35, 9.49, 2.33], [2.44, 5.19, 10.26], [9.47, 2.22, 7.36], [6.61, 7.89, 5.29], [7.48, 0.58, 8.64], [9.92, 5.29, 5.11], [9.04, 5.8, 9.63], [6.64, 2.93, 8.19], [6.23, 5.69, 8.86], [5.08, 5.75, 0.86], [8.99, 8.29, 5.48], [4.87, 0.76, 8.41], [0.1, 1.97, 4.88], [7.12, 0.34, 0.53], [0.57, 10.12, 5.15], [2.85, 6.13, 5.56], [1.67, 1.95, 0.73], [0.75, 5.48, 7.87], [9.55, 3.77, 2.64], [9.01, 8.73, 1.02], [5.95, 2.29, 5.55], [6.61, 7.68, 2.35], [1.25, 3.65, 6.4]]}}, "density": {"method": "The volume that VASP's r²SCAN+rVV10 gave after the learned potential's quench.", "known_error": "It was 4% from the measured density (root mean square) in 45 oxide glasses and dense films.", "g_per_cm3": 6.68}, "thermal_conductivity": {"method": "Calculated by the harmonic theory of Allen and Feldman, in r²SCAN+rVV10 without spin, by our plane-wave PAW DFT code. That relaxed the cell's atoms again at its volume, to 0.003 eV/Å, and found its force constants by perturbation theory, at 500 eV and Γ. They were interpolated to 4×4×4 wavevectors, with the long-ranged forces of the Born charges. A mode's diffusivity sums its couplings to the others by the heat flux, and we gave that sum's delta function a Gaussian's standard deviation of 1.3 meV, which is four spacings of the lower half of the modes. The modes have Bose–Einstein statistics, and the structure is frozen at every temperature. Anharmonicity, the long free paths of sound waves, any electrons' heat and a film's interfaces are left out.", "known_error": "It usually reads low, and it failed its check on films. For about 55 bulk oxide glasses at room temperature, it gave a median 0.8 of the measured value, and 0.65 to 1.1 for eight in ten. About a quarter of those were measured as diffusivities, which we multiplied by our own heat capacities. For 19 oxide and nitride films the median was 0.8 too, but that range was 0.5 to 1.6, and it predicted the changes between one laboratory's films no better than assuming none. In–Zn and In–Ga–Zn oxides read 0.45 to 0.75, and no oxide of Hf or Zr could be checked. Other temperatures are nearly unchecked, and the cold values can be much lower still, as Si₃N₄'s was at 100 K.", "at_300_k_w_per_m_k": 0.917, "along_x_y_and_z_at_300_k_w_per_m_k": [0.928, 0.868, 0.954], "by_temperature_w_per_m_k": {"100 K": 0.385, "150 K": 0.571, "200 K": 0.719, "250 K": 0.832, "300 K": 0.917, "400 K": 1.03, "500 K": 1.09, "600 K": 1.13}}, "dielectric_response": {"method": "Perturbation theory in r²SCAN+rVV10 by our DFT code, on a shifted 2×2×2 mesh, with the ions' part from the harmonic modes at Γ. One soft mode can dominate that part in a cell.", "known_error": "These weren't themselves checked against measurements. In 356 oxide cells both constants were a median 2% above those of a method in VASP, whose static constant erred by about 25% against measured oxides. That one was 1.6 to 1.8 times too high for five of nine films with much La or Zr, and only 0.4 to 0.6 of the four highest measured constants, those of Nb₂O₅, SrTa₂O₆, LaLuO₃ and a bismuth borate.", "electronic_dielectric_constant": 3.61, "static_dielectric_constant": 13.8, "mean_born_charges_e": {"Al": 2.96, "Hf": 4.73, "O": -2.2}}, "run_times": ["r²SCAN+rVV10 relaxation, perturbation theory with a field and Allen–Feldman sums in our DFT code (99 atoms): 517 s on 16 vCPUs (AMD EPYC)."]}